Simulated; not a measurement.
{"formula": "LaPd5P2", "space_group": "Immm", "property": "optical response and colour of a metal", "method": {"name": "r²SCAN", "program": "dft", "known_error": "In our tests on 21 metals, its reflectance near 633 nm missed the measured one by 4 percentage points in the median, but by 19 to 28 in copper, TiN and AuAl₂, and in an earlier test by 38 in VN."}, "notes": ["The spectrum is that of independent particles, without local fields or spin–orbit coupling. The free electrons' damping isn't calculated, but taken as 0.1 eV. The transitions between bands are smeared by 0.1 eV, and their lifetimes, which would smooth peaks and dips, are left out.", "A reflectance is a flat surface's at normal incidence, and the colour is that of its mirror reflection in daylight. They and ε are means over polarisations. The film is free-standing and has that mean ε, and the sunlight is AM1.5G. The sphere is far smaller than the wavelength, and a value for a range is a mean over photon energy.", "r²SCAN misplaces the f levels of La, so the transitions from or to them are unreliable.", "The lowest plasmon is taken as the first energy at which ε₁ rises through zero with an ε₂ under 2, or under 5 if that zero is sharp. The strongest peak of energy loss can lie far higher. Over 8 eV ε₁ often grazes zero, so the plasmon can be many eV wide, and another zero could have counted. Its energy hasn't been tested against measurement."], "structure": {"cell": {"a": 4.143, "b": 6.957, "c": 9.393}, "sites": [["La", "2a", 0, 0, 0], ["Pd", "2d", 0.5, 0, 0.5], ["Pd", "8l", 0, 0.197, 0.3447], ["P", "4j", 0.5, 0, 0.2537]], "relaxed_in": "r²SCAN", "starting_structure": "a calculated one from the Alexandria database"}, "values": {"unscreened_plasma_energy_of_free_electrons_eV": 3.16, "least_unscreened_plasma_energy_over_polarisations_eV": 3.06, "polarisation_of_plasmon_and_onset": "none, as they are those of the mean ε", "lowest_plasmon_eV": 13.99, "interband_onset_eV": null, "reflectance_percent": {"450 nm": 44, "550 nm": 42, "633 nm": 48, "650 nm": 48}, "permittivity_at_633_nm": {"ε1": -0.17, "ε2": 13}, "interband_ε2": {"0.5 eV": 70, "0.75 eV": 37, "1 eV": 26, "1.25 eV": 22, "1.5 eV": 17, "2 eV": 13, "3 eV": 10, "5 eV": 6.4}, "plasmonic_quality_−ε1/ε2_at_633_nm": 0.01, "colour_CIELAB": {"L*": 72, "a*": 4, "b*": 0, "C*": 4}, "sunlight_absorbed_by_an_opaque_piece_percent": 47, "daylight_through_a_10_nm_film_percent": 35, "width_of_hyperbolic_range_eV": 0.0, "absorption_of_a_small_sphere_in_water_um2_per_um3": {"400 to 700 nm": 19, "700 to 1350 nm": 7.2}, "mean_interband_ε2_from_800_to_2500_nm": 31}, "ground_state": {"method": "r²SCAN", "program": "dft", "energy_above_hull_meV_per_atom": 38, "magnetic_order": "none"}, "notes_on_the_results": {"notes": ["The free electrons' plasma energy is 3.16 eV (3.1 along a, 3.3 along b and 3.1 along c). The mean ε₁ first rises through zero at 2.01 eV, but with an ε₂ of 13 that is too damped to count as a plasmon. The lowest zero that is sharp, or has little loss, is the plasmon at 13.99 eV.", "The mean ε₂ of the transitions between bands is already over 1 at 0.3 eV, the lowest energy that is looked at, so no onset is given. A clear window, in which it stays under 1 just above the plasmon, is looked for only where the plasmon lies under 5 eV.", "At 633 nm, by axis, ε is 5.1 + 12i along a, −3.5 + 14i along b and −2.1 + 14i along c. Depending on the polarisation, it reflects 39% along a, 54% along b and 51% along c, a contrast of 14 points by the unrounded values.", "The absorption of a small sphere of it in water has no strong, clear peak between 0.5 and 5 eV, but rises to 61 μm² per μm³ by 5 eV. The sphere's plasmon needs ε₁ near −3.5 and a small ε₂.", "From 1.39 eV to 2.41 eV, ε₁ is negative for one polarisation and positive for another, and that is the widest of several such stretches. But to count as hyperbolic it has to be larger in size than ε₂ in both, and no such range is 0.05 eV wide. Within that stretch it comes nearest at 1.81 eV, where ε is 3.6 + 11i along a, −4.6 + 15i along b and −0.77 + 17i along c."]}, "run_times": {"this_property": ["r²SCAN single point with independent-particle optics (8 atoms, 540 k-points, 270-point k-mesh for the optics, 135 bands, k·p interpolation between the k-points): 90 s on 4 vCPUs (AMD EPYC)."]}}